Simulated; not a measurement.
{"property": "adsorption energy", "adsorbate": "CoCp2", "adsorbate_name": "bis(cyclopentadienyl)cobalt", "adsorbate_formula": "C10H10Co", "surface": "a free monolayer of WSe₂", "series": ["Adsorption of the compounds MCp2 on a free monolayer of WSe₂, changing the central atom M", "Adsorption of CoCp2 on layered materials, changing the material"], "definition": "The energy of the slab with one adsorbate, less those of the relaxed clean slab and the free adsorbate, so that a negative one means binding. It has no zero-point, thermal or spin–orbit term.", "method": "Plane-wave PAW DFT, with a dipole correction and Gaussian smearing of 0.01 eV, extrapolated to none. r²SCAN+rVV10 relaxed the slabs at a cutoff of 570 eV with a shifted 2×2 mesh. rev-vdW-DF2, RPBE-D3 and HSE06-D3 are self-consistent single points on those structures, at 510 eV. D3 is the dftd3 library's, with zero damping for RPBE and Becke–Johnson damping for HSE06. The free adsorbate is in a box, at Γ, relaxed from a conformer that the learned potential OrbMol chose. The DFT code's cutoffs are the middle of a smooth edge, and its single points have its search for lower electronic states. Its runs with the adsorbate are spin-polarised, with the total moment held. This state may have a partly filled band, so it and the clean slab also had single points with a shifted 4×4 mesh. Those move its energy in r²SCAN+rVV10 only by 0.01 eV (1% of the first value), and the first mesh's values are kept.", "slab": "The sheet has the bulk crystal's lattice, and one atom is held so that it can't drift. Its cell has 32 Se and 16 W, and one adsorbate on one side, which is 0.66 per nm².", "search": "The learned potential PET-MAD with D3 and another learned potential proposed poses from 240 starts and 48 further moves. DFT took a few steps in 15 trials, and went on to relax 5. The search was for the whole molecule, and didn't look for its reactions, whose products may lie much lower. A further search with PET-MAD, from 80 more starts, let the molecule's ligands slip on its metal, and DFT's trials include its best whole poses. Starts were put in contact, so a barrier may lie between the gas and a structure here.", "known_errors": "Against 9 measured energies of hydrocarbons, N₂ and CO on graphite or graphene, r²SCAN+rVV10 passed our check. It missed them by 0.01 eV on average (3% of their mean), and changes between like cases by 0.02 eV (7%). The other methods' errors in the energies were 6% in rev-vdW-DF2 and 6% in RPBE-D3. None of those adsorbates had Co, so this case counts as unchecked. In 76 adsorptions of molecules on silicon and, less often, its oxide and nitride, mostly weak ones, the mean differences from our values corrected to CCSD(T) were 8% (0.05 eV) for r²SCAN+rVV10, 10% for rev-vdW-DF2, 12% for ωB97M-V, 15% for RPBE-D3 and 17% for HSE06-D3. In 70 random cases, two searches that were at least as thorough as this one differed by over 0.05 eV in five (by up to 1.2 eV, or about 50%), and in a sixth only one of them found a minimum with the molecule whole. So a lower structure is missed in a few per cent or more. In 25 cases, 1.3 to 2 times the area moved the energy by 0.02 eV on average (1%), and 0.19 at most. In 27 cases on nine crystalline faces, a slab half as thick again moved it by 0.01 eV on average (1%) and 0.08 at most, but on rutile TiO₂(110) the thickness moved it by up to 0.3 eV (12%).", "doubts": ["Some of these results are doubtful; see the notes after them."], "adsorption_energy_eV": {"r²SCAN+rVV10": -0.5, "rev-vdW-DF2": -0.5, "RPBE-D3": -0.6, "HSE06-D3": -0.69}, "agreement": "The 4 functionals agree on the sign. They span 0.19 eV, or 38% of r²SCAN+rVV10's value.", "log10_of_the_desorption_rate_per_s": {"about": "Only an estimate, which takes the binding energy for the barrier. Its prefactor of 1e16 per second is assumed, and could be off by two or three powers of ten. Each 0.1 eV of error in the energy is about another, and r²SCAN+rVV10 mostly binds too strongly, so the true rate is probably higher, and may lie outside the range. A reaction may come first.", "150 °C": {"r²SCAN+rVV10": 10, "range_over_the_functionals": [8, 10]}, "300 °C": {"r²SCAN+rVV10": 12, "range_over_the_functionals": [10, 12]}}, "in_r²SCAN+rVV10": {"geometry": {"about": "A bond here is a distance within 0.4 Å of the sum of two covalent radii, or 0.3 Å with H.", "binding": "No atom of it is within bonding distance of the surface, and it has no ordinary hydrogen bond.", "pair_that_comes_nearest_to_a_bond_ang": {"adsorbate H to surface Se": 2.97}, "height_of_its_lowest_C_over_the_outermost_Se_ang": 3.4, "its_most_changed_bonds_free_and_adsorbed_ang": {"Co–C": [[2.123, 2.049], [2.109, 2.053], [2.066, 2.106], [2.091, 2.053]], "C–C": [[1.405, 1.438], [1.436, 1.408], [1.442, 1.419], [1.414, 1.436]]}, "largest_move_in_the_slab_but_for_H_ang": {"Se": 0.0}, "shortest_distance_to_its_periodic_images_ang": 7.84}, "parts_of_the_energy_eV": {"straining_the_slab": 0.0, "straining_the_adsorbate": 0.01, "joining_the_two_in_those_shapes": -0.51}, "rVV10's_term_within_the_whole_eV": -0.38, "bader_charges_e": {"net_on_the_adsorbate's_atoms": 0.13}, "dipole_of_the_free_adsorbate_debye": 0.04, "shift_of_the_vacuum_level_on_adsorption_eV": -0.58, "moments_muB": {"free_adsorbate": 1.0, "clean_slab": 0.0, "slab_with_the_adsorbate": 1.0, "of_which_on_the_adsorbate_by_hirshfeld": 0.83}, "structure": {"about": "In Å, from the slab's nearest atom, with z along the outward normal.", "cell_ang": [[13.2, 0.0, 0.0], [-6.6, 11.431, 0.0], [0.0, 0.0, 24.0]], "adsorbate": ["Co -3.29 -0.01 4.43", "C -3.43 1.99 4.86", "C -3.10 1.84 3.47", "C -1.88 1.13 3.40", "C -1.46 0.85 4.75", "C -2.38 1.45 5.64", "H -4.32 2.47 5.24", "H -3.70 2.16 2.64", "H -1.38 0.81 2.50", "H -0.57 0.30 5.02", "H -2.34 1.40 6.72", "C -3.58 -1.80 3.40", "C -3.12 -2.03 4.74", "C -4.09 -1.53 5.65", "C -5.09 -0.89 4.87", "C -4.80 -1.10 3.48", "H -3.05 -2.07 2.50", "H -2.20 -2.53 5.01", "H -4.03 -1.55 6.72", "H -5.95 -0.36 5.25", "H -5.39 -0.74 2.65"], "nearest_atoms_of_the_slab": ["Se 0.00 0.00 0.00", "Se -1.65 -2.86 0.00", "Se -4.96 2.86 0.00", "Se -6.61 0.00 0.00", "Se -4.95 -2.86 0.01", "Se -1.65 2.86 0.01", "Se -3.30 0.00 0.01", "W -3.30 -1.90 -1.66", "W -1.65 0.96 -1.66", "Se -3.30 -5.71 0.00"]}}, "orbital_levels_from_the_vacuum_eV": {"about": "A thin slab's edges differ from a thick crystal's, and may be those of either face. An empty level within 1.2 eV of the vacuum is left out.", "r²SCAN+rVV10": {"clean_slab_over_the_whole_zone": {"highest_filled": -5.35, "lowest_empty": -3.65}, "free_adsorbate": {"highest_filled": -3.04, "lowest_empty": -2.17}, "clean_slab_on_the_mesh": {"highest_filled": -5.4, "lowest_empty": -3.58}, "with_the_adsorbate_on_the_mesh": {"highest_filled": -3.02, "lowest_empty": -3.01, "shares_of_those_on_the_adsorbate": [0.82, 0.13]}}, "HSE06": {"clean_slab_over_the_whole_zone": {"highest_filled": -5.48, "lowest_empty": -3.44}, "free_adsorbate": {"highest_filled": -3.93, "lowest_empty": -1.5}, "clean_slab_on_the_mesh": {"highest_filled": -5.54, "lowest_empty": -3.36}, "with_the_adsorbate_on_the_mesh": {"highest_filled": -3.81, "lowest_empty": -3.3, "shares_of_those_on_the_adsorbate": [0.99, 0.0]}}}, "notes_on_the_results": {"doubts": ["With the adsorbate the slab has little or no gap in r²SCAN+rVV10, so the energy may depend more than usual on the cell, the mesh and the functional."]}, "runs_below": "They are those on the slab with its adsorbate, and any that ran out of memory. The references' had like inputs, and are left out with their warnings. The first steps were stopped after six on purpose, which the DFT code can call a failure.", "run_times": ["relaxations with a learned potential, and not DFT (69 atoms): 38 s on one shared H100.", "search for poses with the learned potential PET-MAD-S 1.6.0 and D3, 2 runs (69 atoms): 662 to 829 s each on 16 vCPUs (AMD EPYC, Intel Xeon).", "run in the DFT code that needed more memory, 11 runs: 332 to 1,832 s each on 8 vCPUs (AMD EPYC, Intel Xeon).", "r²SCAN+rVV10 first steps from several poses in the DFT code, 4 runs (69 atoms): 669 to 3,159 s each on 16 vCPUs (AMD EPYC, Intel Xeon).", "r²SCAN+rVV10 relaxation, 7 runs (69 atoms): 619 to 2,690 s each on 16 vCPUs (AMD EPYC, Intel Xeon).", "r²SCAN+rVV10 single point, 2 runs (69 atoms): 621 to 1,294 s each on 16 vCPUs (Intel Xeon).", "rev-vdW-DF2 and RPBE single points (69 atoms): 463 s on 16 vCPUs (AMD EPYC).", "run in the DFT code that needed more memory: 1,194 s on 16 vCPUs (Intel Xeon).", "HSE06 single point (69 atoms): 2,139 s on 32 vCPUs (Intel Xeon).", "r²SCAN+rVV10 single point (69 atoms): 306 s on 32 vCPUs (Intel Xeon)."]}